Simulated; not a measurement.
{"formula": "PdCu2Au3In3", "space_group": "P-62m", "property": "orbital make-up of the electronic states", "method": {"name": "r²SCAN, with Löwdin's projections of the states", "program": "our DFT code", "known_error": "In our tests on 61 crystals, our DFT code and VASP agreed within 0.05 eV on a centre and 1 point on a share nine times in ten, but another choice of orbitals often changes a share by 10 to 60% of itself, and typically moves a centre by 0.1 eV, or by 0.3 for an early metal's d and 0.7 for a metal's p."}, "notes": ["Our DFT code projects the states on free atoms' orbitals, made orthogonal by Löwdin's method, and our own script averages over energy, so counts and shares are approximate.", "A shell's centre is the mean energy of the middle 80% of its filled states, over all its element's atoms, and its marks are the means around their 10% and 90% points. Its count includes its share of the bonds, so a formally empty shell has one too.", "Energies are from the Fermi level, and states are counted down to −12 eV, or −17 for In 5s and In 5p. A shell may have gaps between its marks, so its centre is a mean and needn't be a level. Weight in a distant band can pull a mark far out, and the centre too.", "Densities of states are of both spins, and are converged to about 5%, except beside narrow peaks and in dips. Those at the Fermi level are averaged over about 0.1 eV, so beside a steep edge they take in its tail.", "The rest of the states lies in shells that aren't named, such as most elements' outer s, or in no orbital, as between the atoms. Most metals' empty p shells aren't projected on, so their neighbours' counts and shares take in part of that weight.", "These states are calculated without spin–orbit coupling, which would split Au 5d and In 5p."], "structure": {"cell": {"a": 7.622, "c": 3.09}, "sites": [["Pd", "1a", 0, 0, 0], ["Cu", "2d", "1/3", "2/3", 0.5], ["Au", "3f", 0.3909, 0, 0], ["In", "3g", 0.7076, 0, 0.5]], "relaxed_in": "r²SCAN", "starting_structure": "a calculated one from the Alexandria database"}, "values": {"filled_shells": {"Pd 4d": {"electrons_per_atom": 9.4, "centre_eV": -3.54, "lower_mark_eV": -5.3, "upper_mark_eV": -2.2}, "Cu 3d": {"electrons_per_atom": 9.8, "centre_eV": -2.88, "lower_mark_eV": -4.3, "upper_mark_eV": -2.3}, "Au 5d": {"electrons_per_atom": 9.7, "centre_eV": -4.94, "lower_mark_eV": -6.2, "upper_mark_eV": -3.0}, "In 5s": {"electrons_per_atom": 1.2, "centre_eV": -6.44, "lower_mark_eV": -9.3, "upper_mark_eV": -1.3}, "In 5p": {"electrons_per_atom": 2.4, "centre_eV": -4.05, "lower_mark_eV": -7.7, "upper_mark_eV": -0.7}}, "states_at_the_fermi_level_per_eV_per_atom": 0.36, "mean_states_per_eV_per_atom_in_ranges_from_the_fermi_level": {"−1.5 to 0 eV": 0.31, "−0.3 to 0 eV": 0.35, "0 to 0.3 eV": 0.33, "0 to 1.5 eV": 0.27}, "shares_at_the_fermi_level_percent": {"In 5p": 32, "In 5s": 15, "Au 5d": 11, "Pd 4d": 6, "Cu 3d": 5, "the rest": 32}, "states_at_the_fermi_level_per_eV_per_atom_of_its_element": {"Pd 4d": 0.2, "Cu 3d": 0.074, "Au 5d": 0.11, "In 5s": 0.16, "In 5p": 0.34}}, "ground_state": {"method": "r²SCAN", "program": "our DFT code", "energy_above_hull_meV_per_atom": 106, "magnetic_order": "none"}, "notes_on_the_results": {"notes": ["Within 1.5 eV of the Fermi level the density of states, per eV and atom and averaged over about 0.1 eV, is highest (0.38) at −0.90 eV. Within 1.5 eV of the Fermi level it is lowest (0.21) at +0.90 eV."]}, "run_times": {"this_property": ["Our DFT code, r²SCAN single point with density of states (9 atoms, 432 k-points, 2,100-point k-mesh for the density of states): 27 s on 16 vCPUs (AMD EPYC)."]}}